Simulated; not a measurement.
{"formula": "CaZn2Ga4", "space_group": "C2/m", "property": "plasma frequency and Fermi velocity", "method": {"name": "r²SCAN", "program": "The DFT code and BoltzTraP2 26.3.1", "known_error": "In our tests on 28 metals, its plasma frequencies missed the measured ones by 13% in the median and were mostly too high, most of all in the magnets Fe and FeSn, at 1.7 and 2.6 times the measured."}, "notes": ["BoltzTraP2 interpolated the bands from 468 irreducible k-points. The sums over the Fermi surface are at 300 K, without spin–orbit coupling. The plasma frequency is Drude's, unscreened. All electrons are taken to have one mean free path λ, which isn't calculated. Correlations that make electrons heavier are left out."], "values": {"plasma_frequency_eV": 5.07, "rms_fermi_velocity_1e5_m_per_s": 9.91, "resistivity_times_mean_free_path_1e-16_ohm_m2": 20.1, "lowest_plasma_frequency_eV": 3.32, "highest_plasma_frequency_eV": 6.65, "resistivity_times_mean_free_path_along_best_axis_1e-16_ohm_m2": 12.1, "resistivity_times_mean_free_path_along_worst_axis_1e-16_ohm_m2": 40.4}, "structure": {"cell": {"a": 9.643, "b": 6.541, "c": 4.679, "beta": 118.8}, "sites": [["Ca", "2a", 0, 0, 0], ["Zn", "4i", 0.4597, 0, 0.2081], ["Ga", "8j", 0.199, 0.1952, 0.693]], "relaxed_in": "r²SCAN", "starting_structure": "a calculated one from the Alexandria database"}, "ground_state": {"method": "r²SCAN", "program": "dft", "energy_above_hull_meV_per_atom": 90, "magnetic_order": "none"}, "notes_on_the_results": {"notes": ["The plasma frequency is 6.65 eV at 3° from the normal to the bc plane, 4.67 along b and 3.32 at 3° from c, with a root mean square of 5.07. On their own k-mesh, these sums have 0.18 states per eV and atom at the Fermi level.", "The resistivity times λ is 12.1 × 10⁻¹⁶ Ω m² at 2° from the normal to the bc plane, 23.6 along b and 40.4 at 2° from c, with a harmonic mean of 20.1."]}, "run_times": {"this_property": ["r²SCAN single point with band energies, 3 runs (7 atoms, 336 k-points): from 7 s (bands at 167 k-points) to 18 s (bands at 468 k-points) on 16 vCPUs, summing to 41 s.", "BoltzTraP2, band interpolation and Boltzmann transport, 2 runs (7 atoms, 5 bands): 9 s (167 irreducible k-points) and 9 s (468 irreducible k-points) on 4 vCPUs (AMD EPYC).", "Together these used 12 vCPU-minutes."]}}